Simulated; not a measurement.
{"material": "amorphous Ti₀.₈Zr₀.₂O₁.₂₂N₀.₅₂ on 4H-SiC", "family": "amorphous insulators on GaN and silicon carbide", "design": {"channel": "4H-SiC", "host": "Ti", "guest": "Zr", "share": 0.2, "nitrogen": 0.3}, "what": "one periodic stack of amorphous Ti₀.₈Zr₀.₂O₁.₂₂N₀.₅₂ and 4H-SiC(0001), with two interfaces", "formula": "Ti29Zr7C120H24N22O51Si120", "method": "Quenched from the melt with the learned potential PET-MAD, and partly relaxed in r²SCAN with the channel's inner planes held. The barriers use this stack's line-up, HSE06 edges for the channel, and dielectric-dependent PBE0 edges for the vibrating glass. The channel is two mirrored halves, whose backs are capped with hydrogen and face each other across a gap.", "check_against_measurements": {"summary": "Barriers for holes were compared with 18 photoemission values from three groups, mostly of simple oxides on GaN. A change of insulator within one group's values was 0.63 eV off, against 1.03 eV for predicting no change, but among the metal oxides alone it was hardly better than predicting no change. Barriers for electrons failed the same check (1.6 eV off, no better than no change), and oxynitrides, the interface's own dipole and the other properties are unchecked.", "properties": {"barrier for holes": {"bar": "missed, with an error in a change of 0.63 eV, where 0.5 was allowed and predicting no change gives 1.03", "least_change_taken_as_resolved": "0.65 eV"}}, "failed": {"barrier for electrons": "an error in a change of 1.63 eV, against a bar of 0.50 and 1.60 for predicting no change"}}, "known_limit": "Against 12 measured cases on GaN and SiC, ten of this method's conduction edges were within about 0.8 eV, as often high as low. MgO's was about 3 eV too low, and that of an oxide of Al and Ti 1.5 eV too high. So a change in the barrier for electrons between insulators was no better than predicting none.", "caveats": ["By our own rule, a cell is partly crystallised if its cations' strongest Bragg peak is over half a perfect crystal's. Glassy ones have 0.15 to 0.4 of it, and some lie between.", "The hybrid's gaps of these glasses can miss those of real films by about 2 eV either way. Silica's is 9.9 eV against a measured 8.9 (Afanas'ev and Stesmans, 2000), and MgO's barriers on GaN are 2.3 eV for holes and 0.1 for electrons, against a measured 1.2 and 2.8 (Supardan and colleagues, 2019)."], "quench_ps": 13.8, "partly_crystallised": false, "strongest_bragg_peak_of_the_cations": 0.281, "barriers_ev": {"electrons": -0.681, "holes": 0.801}, "r2scan_gap_at_one_k_point_ev": 1.734, "largest_force_left_ev_angstrom": 0.083, "structure_from_learned_potential": {"lattice_angstrom": [[9.228, 5.328, 0.0], [-9.228, 5.328, 0.0], [0.0, 0.0, 43.09]], "sites_fractional": [["Si", 0.9992, 0.5041, 0.636], ["Si", 0.166, 0.8348, 0.6364], ["Si", 0.9941, 0.9989, 0.6357], ["Si", 0.1623, 0.3322, 0.6351], ["Si", 0.3334, 0.6697, 0.636], ["Si", 0.3312, 0.1704, 0.636], ["Si", 0.4968, 0.5008, 0.6359], ["Si", 0.6648, 0.8343, 0.6362], ["Si", 0.4989, 0.0025, 0.6357], ["Si", 0.6626, 0.3334, 0.6364], ["Si", 0.8328, 0.6683, 0.6373], ["Si", 0.8311, 0.1692, 0.6365], ["C", 0.1666, 0.669, 0.6215], ["C", 0.3318, 0.0025, 0.622], ["C", 0.1631, 0.1653, 0.6213], ["C", 0.3316, 0.5015, 0.6216], ["C", 0.4995, 0.8359, 0.6215], ["C", 0.4982, 0.3357, 0.6212], ["C", 0.6652, 0.6669, 0.6219], ["C", 0.8296, 0.0011, 0.6213], ["C", 0.6639, 0.1683, 0.6216], ["C", 0.8307, 0.5008, 0.6223], ["C", 0.9991, 0.8335, 0.6218], ["C", 0.9985, 0.3369, 0.621], ["Si", 0.1666, 0.6668, 0.5776], ["Si", 0.3329, 0.0004, 0.5778], ["Si", 0.1658, 0.1661, 0.5776], ["Si", 0.3331, 0.5003, 0.5776], ["Si", 0.5003, 0.834, 0.5776], ["Si", 0.4998, 0.3339, 0.5775], ["Si", 0.6666, 0.6666, 0.5779], ["Si", 0.8325, 0.0002, 0.5777], ["Si", 0.6663, 0.167, 0.5777], ["Si", 0.8327, 0.5, 0.578], ["Si", 0.9998, 0.8331, 0.5778], ["Si", 0.9996, 0.334, 0.5776], ["C", 0.1667, 0.5, 0.5631], ["C", 0.3333, 0.8333, 0.5631], ["C", 0.1667, 1.0, 0.5631], ["C", 0.3333, 0.3333, 0.5631], ["C", 0.5, 0.6667, 0.5631], ["C", 0.5, 0.1667, 0.5631], ["C", 0.6667, 0.5, 0.5631], ["C", 0.8333, 0.8333, 0.5631], ["C", 0.6667, 1.0, 0.5631], ["C", 0.8333, 0.3333, 0.5631], ["C", 0.0, 0.6667, 0.5631], ["C", 0.0, 0.1667, 0.5631], ["Si", 0.1667, 0.5, 0.5191], ["Si", 0.3333, 0.8333, 0.5191], ["Si", 0.1667, 1.0, 0.5191], ["Si", 0.3333, 0.3333, 0.5191], ["Si", 0.5, 0.6667, 0.5191], ["Si", 0.5, 0.1667, 0.5191], ["Si", 0.6667, 0.5, 0.5191], ["Si", 0.8333, 0.8333, 0.5191], ["Si", 0.6667, 1.0, 0.5191], ["Si", 0.8333, 0.3333, 0.5191], ["Si", 0.0, 0.6667, 0.5191], ["Si", 0.0, 0.1667, 0.5191], ["C", 0.1667, 0.6667, 0.5045], ["C", 0.3333, 0.0, 0.5045], ["C", 0.1667, 0.1667, 0.5045], ["C", 0.3333, 0.5, 0.5045], ["C", 0.5, 0.8333, 0.5045], ["C", 0.5, 0.3333, 0.5045], ["C", 0.6667, 0.6667, 0.5045], ["C", 0.8333, 0.0, 0.5045], ["C", 0.6667, 0.1667, 0.5045], ["C", 0.8333, 0.5, 0.5045], ["C", 0.0, 0.8333, 0.5045], ["C", 0.0, 0.3333, 0.5045], ["Si", 0.1667, 0.6667, 0.4607], ["Si", 0.3333, 0.0, 0.4607], ["Si", 0.1667, 0.1667, 0.4607], ["Si", 0.3333, 0.5, 0.4607], ["Si", 0.5, 0.8333, 0.4607], ["Si", 0.5, 0.3333, 0.4607], ["Si", 0.6667, 0.6667, 0.4607], ["Si", 0.8333, 0.0, 0.4607], ["Si", 0.6667, 0.1667, 0.4607], ["Si", 0.8333, 0.5, 0.4607], ["Si", 0.0, 0.8333, 0.4607], ["Si", 0.0, 0.3333, 0.4607], ["C", 1.0, 0.5, 0.4462], ["C", 0.1667, 0.8333, 0.4462], ["C", 0.0, 0.0, 0.4462], ["C", 0.1667, 0.3333, 0.4462], ["C", 0.3333, 0.6667, 0.4462], ["C", 0.3333, 0.1667, 0.4462], ["C", 0.5, 0.5, 0.4462], ["C", 0.6667, 0.8333, 0.4462], ["C", 0.5, 1.0, 0.4462], ["C", 0.6667, 0.3333, 0.4462], ["C", 0.8333, 0.6667, 0.4462], ["C", 0.8333, 0.1667, 0.4462], ["Si", 1.0, 0.5, 0.4022], ["Si", 0.1667, 0.8333, 0.4022], ["Si", 0.0, 0.0, 0.4022], ["Si", 0.1667, 0.3333, 0.4022], ["Si", 0.3333, 0.6667, 0.4022], ["Si", 0.3333, 0.1667, 0.4022], ["Si", 0.5, 0.5, 0.4022], ["Si", 0.6667, 0.8333, 0.4022], ["Si", 0.5, 1.0, 0.4022], ["Si", 0.6667, 0.3333, 0.4022], ["Si", 0.8333, 0.6667, 0.4022], ["Si", 0.8333, 0.1667, 0.4022], ["C", 0.1667, 0.6667, 0.3876], ["C", 0.3333, 0.0, 0.3876], ["C", 0.1667, 0.1667, 0.3876], ["C", 0.3333, 0.5, 0.3876], ["C", 0.5, 0.8333, 0.3876], ["C", 0.5, 0.3333, 0.3876], ["C", 0.6667, 0.6667, 0.3876], ["C", 0.8333, 0.0, 0.3876], ["C", 0.6667, 0.1667, 0.3876], ["C", 0.8333, 0.5, 0.3876], ["C", 0.0, 0.8333, 0.3876], ["C", 0.0, 0.3333, 0.3876], ["H", 0.1667, 0.6667, 0.3628], ["H", 0.3333, 0.0, 0.3628], ["H", 0.1667, 0.1667, 0.3628], ["H", 0.3333, 0.5, 0.3628], ["H", 0.5, 0.8333, 0.3628], ["H", 0.5, 0.3333, 0.3628], ["H", 0.6667, 0.6667, 0.3628], ["H", 0.8333, 0.0, 0.3628], ["H", 0.6667, 0.1667, 0.3628], ["H", 0.8333, 0.5, 0.3628], ["H", 0.0, 0.8333, 0.3628], ["H", 0.0, 0.3333, 0.3628], ["Si", 0.0033, 0.5016, 0.9994], ["Si", 0.1669, 0.8345, 0.001], ["Si", 0.0015, 0.0, 0.9993], ["Si", 0.1727, 0.3394, 0.9994], ["Si", 0.3348, 0.6702, 0.0019], ["Si", 0.3377, 0.1678, 0.9992], ["Si", 0.5041, 0.5022, 0.0002], ["Si", 0.6709, 0.8358, 0.9991], ["Si", 0.5017, 0.0024, 0.9989], ["Si", 0.6687, 0.3355, 0.9989], ["Si", 0.8334, 0.6692, 0.9989], ["Si", 0.8411, 0.1709, 0.9983], ["C", 0.167, 0.6674, 0.0151], ["C", 0.3359, 0.0017, 0.0147], ["C", 0.1697, 0.1692, 0.0126], ["C", 0.3374, 0.5031, 0.0146], ["C", 0.5039, 0.8374, 0.0139], ["C", 0.5027, 0.3348, 0.0144], ["C", 0.6681, 0.6688, 0.0147], ["C", 0.8363, 0.0029, 0.014], ["C", 0.6705, 0.1688, 0.0127], ["C", 0.8355, 0.5018, 0.0131], ["C", 0.0003, 0.8343, 0.0146], ["C", 0.0046, 0.3361, 0.0144], ["Si", 0.1662, 0.6664, 0.0587], ["Si", 0.334, 0.0006, 0.0584], ["Si", 0.167, 0.167, 0.0577], ["Si", 0.3339, 0.5003, 0.0586], ["Si", 0.5011, 0.8345, 0.0582], ["Si", 0.5007, 0.3335, 0.0583], ["Si", 0.667, 0.6672, 0.0583], ["Si", 0.8338, 0.0006, 0.058], ["Si", 0.6674, 0.167, 0.0577], ["Si", 0.8336, 0.5002, 0.0578], ["Si", 0.9996, 0.8334, 0.0583], ["Si", 0.0007, 0.3336, 0.0582], ["C", 0.1667, 0.5, 0.0729], ["C", 0.3333, 0.8333, 0.0729], ["C", 0.1667, 1.0, 0.0729], ["C", 0.3333, 0.3333, 0.0729], ["C", 0.5, 0.6667, 0.0729], ["C", 0.5, 0.1667, 0.0729], ["C", 0.6667, 0.5, 0.0729], ["C", 0.8333, 0.8333, 0.0729], ["C", 0.6667, 1.0, 0.0729], ["C", 0.8333, 0.3333, 0.0729], ["C", 0.0, 0.6667, 0.0729], ["C", 0.0, 0.1667, 0.0729], ["Si", 0.1667, 0.5, 0.1169], ["Si", 0.3333, 0.8333, 0.1169], ["Si", 0.1667, 1.0, 0.1169], ["Si", 0.3333, 0.3333, 0.1169], ["Si", 0.5, 0.6667, 0.1169], ["Si", 0.5, 0.1667, 0.1169], ["Si", 0.6667, 0.5, 0.1169], ["Si", 0.8333, 0.8333, 0.1169], ["Si", 0.6667, 1.0, 0.1169], ["Si", 0.8333, 0.3333, 0.1169], ["Si", 0.0, 0.6667, 0.1169], ["Si", 0.0, 0.1667, 0.1169], ["C", 0.1667, 0.6667, 0.1315], ["C", 0.3333, 0.0, 0.1315], ["C", 0.1667, 0.1667, 0.1315], ["C", 0.3333, 0.5, 0.1315], ["C", 0.5, 0.8333, 0.1315], ["C", 0.5, 0.3333, 0.1315], ["C", 0.6667, 0.6667, 0.1315], ["C", 0.8333, 0.0, 0.1315], ["C", 0.6667, 0.1667, 0.1315], ["C", 0.8333, 0.5, 0.1315], ["C", 0.0, 0.8333, 0.1315], ["C", 0.0, 0.3333, 0.1315], ["Si", 0.1667, 0.6667, 0.1753], ["Si", 0.3333, 0.0, 0.1753], ["Si", 0.1667, 0.1667, 0.1753], ["Si", 0.3333, 0.5, 0.1753], ["Si", 0.5, 0.8333, 0.1753], ["Si", 0.5, 0.3333, 0.1753], ["Si", 0.6667, 0.6667, 0.1753], ["Si", 0.8333, 0.0, 0.1753], ["Si", 0.6667, 0.1667, 0.1753], ["Si", 0.8333, 0.5, 0.1753], ["Si", 0.0, 0.8333, 0.1753], ["Si", 0.0, 0.3333, 0.1753], ["C", 1.0, 0.5, 0.1898], ["C", 0.1667, 0.8333, 0.1898], ["C", 0.0, 0.0, 0.1898], ["C", 0.1667, 0.3333, 0.1898], ["C", 0.3333, 0.6667, 0.1898], ["C", 0.3333, 0.1667, 0.1898], ["C", 0.5, 0.5, 0.1898], ["C", 0.6667, 0.8333, 0.1898], ["C", 0.5, 1.0, 0.1898], ["C", 0.6667, 0.3333, 0.1898], ["C", 0.8333, 0.6667, 0.1898], ["C", 0.8333, 0.1667, 0.1898], ["Si", 1.0, 0.5, 0.2337], ["Si", 0.1667, 0.8333, 0.2337], ["Si", 0.0, 0.0, 0.2337], ["Si", 0.1667, 0.3333, 0.2337], ["Si", 0.3333, 0.6667, 0.2337], ["Si", 0.3333, 0.1667, 0.2337], ["Si", 0.5, 0.5, 0.2337], ["Si", 0.6667, 0.8333, 0.2337], ["Si", 0.5, 1.0, 0.2337], ["Si", 0.6667, 0.3333, 0.2337], ["Si", 0.8333, 0.6667, 0.2337], ["Si", 0.8333, 0.1667, 0.2337], ["C", 0.1667, 0.6667, 0.2484], ["C", 0.3333, 0.0, 0.2484], ["C", 0.1667, 0.1667, 0.2484], ["C", 0.3333, 0.5, 0.2484], ["C", 0.5, 0.8333, 0.2484], ["C", 0.5, 0.3333, 0.2484], ["C", 0.6667, 0.6667, 0.2484], ["C", 0.8333, 0.0, 0.2484], ["C", 0.6667, 0.1667, 0.2484], ["C", 0.8333, 0.5, 0.2484], ["C", 0.0, 0.8333, 0.2484], ["C", 0.0, 0.3333, 0.2484], ["H", 0.1667, 0.6667, 0.2732], ["H", 0.3333, 0.0, 0.2732], ["H", 0.1667, 0.1667, 0.2732], ["H", 0.3333, 0.5, 0.2732], ["H", 0.5, 0.8333, 0.2732], ["H", 0.5, 0.3333, 0.2732], ["H", 0.6667, 0.6667, 0.2732], ["H", 0.8333, 0.0, 0.2732], ["H", 0.6667, 0.1667, 0.2732], ["H", 0.8333, 0.5, 0.2732], ["H", 0.0, 0.8333, 0.2732], ["H", 0.0, 0.3333, 0.2732], ["Ti", 0.6838, 0.8114, 0.7647], ["O", 0.8344, 0.298, 0.7855], ["N", 0.4153, 0.6467, 0.8482], ["Zr", 0.2822, 0.6807, 0.7643], ["O", 0.5401, 0.233, 0.7867], ["Ti", 0.9888, 0.3333, 0.692], ["O", 0.1466, 0.711, 0.9016], ["O", 0.0084, 0.4927, 0.9609], ["N", 0.9232, 0.255, 0.8998], ["Ti", 0.2876, 0.3052, 0.6993], ["O", 0.332, 0.8434, 0.854], ["O", 0.1818, 0.3299, 0.843], ["O", 0.9958, 0.3004, 0.7344], ["O", 0.3542, 0.1693, 0.9613], ["O", 0.0154, 0.6347, 0.7932], ["N", 0.8165, 0.6689, 0.9594], ["O", 0.981, 0.8365, 0.7263], ["O", 0.3522, 0.0754, 0.8391], ["O", 0.1689, 0.9859, 0.7846], ["O", 0.4827, 0.7039, 0.7866], ["O", 0.841, 0.4819, 0.9026], ["Ti", 0.9817, 0.6651, 0.7084], ["O", 0.6611, 0.8194, 0.6744], ["O", 0.3352, 0.6775, 0.9636], ["Ti", 0.0187, 0.207, 0.8642], ["N", 0.8663, 0.1878, 0.9583], ["O", 0.7521, 0.7441, 0.8439], ["N", 0.8361, 0.186, 0.6753], ["O", 0.3759, 0.0166, 0.9056], ["O", 0.4414, 0.7877, 0.7282], ["Ti", 0.7632, 0.12, 0.8232], ["Ti", 0.9761, 0.651, 0.8748], ["Ti", 0.8651, 0.66, 0.8111], ["N", 0.326, 0.8366, 0.7954], ["Ti", 0.5789, 0.6233, 0.8619], ["O", 0.5028, 0.5009, 0.9618], ["Ti", 0.3246, 0.8556, 0.7033], ["N", 0.7206, 0.5025, 0.7883], ["O", 0.2105, 0.4765, 0.9055], ["Ti", 0.4822, 0.0519, 0.8658], ["N", 0.8363, 0.5138, 0.729], ["Ti", 0.2255, 0.9003, 0.8235], ["N", 0.5119, 0.4544, 0.8395], ["Ti", 0.0255, 0.3559, 0.9385], ["O", 0.3493, 0.6861, 0.6739], ["O", 0.6449, 0.1482, 0.9017], ["Ti", 0.4572, 0.812, 0.8223], ["O", 0.6443, 0.3295, 0.6746], ["Ti", 0.4693, 0.654, 0.7055], ["N", 0.3765, 0.0209, 0.7263], ["Ti", 0.8936, 0.91, 0.8709], ["O", 0.4941, 0.0038, 0.9601], ["Ti", 0.1512, 0.2999, 0.76], ["O", 0.9133, 0.3052, 0.8411], ["N", 0.1712, 0.4798, 0.787], ["O", 0.4162, 0.7477, 0.9088], ["N", 0.1959, 0.1808, 0.7329], ["Ti", 0.8307, 0.8523, 0.7007], ["Ti", 0.0136, 0.477, 0.8122], ["Zr", 0.348, 0.1527, 0.7624], ["Ti", 0.7162, 0.3585, 0.7635], ["O", 0.6837, 0.8393, 0.9609], ["O", 0.3364, 0.1889, 0.6738], ["Ti", 0.4893, 0.1775, 0.9335], ["Ti", 0.9956, 0.9575, 0.7613], ["O", 0.4877, 0.4981, 0.6751], ["O", 0.1717, 0.8317, 0.9635], ["O", 0.1858, 0.3636, 0.9607], ["O", 0.8967, 0.759, 0.8992], ["N", 0.8204, 0.5129, 0.8439], ["Zr", 0.6637, 0.5087, 0.7064], ["O", 0.0033, 0.511, 0.6746], ["N", 0.8246, 0.9676, 0.7358], ["O", 0.5736, 0.5946, 0.9054], ["O", 0.1723, 0.8277, 0.6746], ["N", 0.6442, 0.6823, 0.7266], ["O", 0.9671, 0.9784, 0.6731], ["O", 0.6981, 0.0006, 0.7847], ["Zr", 0.3914, 0.5678, 0.9319], ["N", 0.8699, 0.0493, 0.8414], ["Zr", 0.692, 0.5092, 0.9285], ["O", 0.3303, 0.4861, 0.7248], ["Ti", 0.25, 0.6366, 0.8761], ["O", 0.6569, 0.3345, 0.9601], ["N", 0.7935, 0.9381, 0.9039], ["Ti", 0.5473, 0.1603, 0.7061], ["O", 0.0666, 0.0749, 0.8787], ["O", 0.3203, 0.3219, 0.7823], ["N", 0.1541, 0.3228, 0.6747], ["O", 0.9989, 0.1427, 0.778], ["Ti", 0.8452, 0.8441, 0.938], ["Ti", 0.7709, 0.0896, 0.9205], ["O", 0.5266, 0.3112, 0.729], ["Zr", 0.3364, 0.4612, 0.8172], ["N", 0.834, 0.668, 0.6776], ["Ti", 0.6257, 0.3771, 0.8247], ["O", 0.1682, 0.7065, 0.7276], ["O", 0.0359, 0.8056, 0.843], ["N", 0.6432, 0.2221, 0.846], ["O", 0.5929, 0.9712, 0.8442], ["N", 0.093, 0.5723, 0.8507], ["O", 0.4903, 0.0045, 0.6744], ["Ti", 0.7979, 0.3243, 0.8749], ["O", 0.6888, 0.1792, 0.7334], ["Ti", 0.8247, 0.1329, 0.7535], ["Zr", 0.309, 0.835, 0.9325], ["O", 0.9905, 0.984, 0.9611], ["O", 0.5231, 0.3181, 0.9085], ["N", 0.8414, 0.8124, 0.7831]]}, "structure_after_r2scan": {"lattice_angstrom": [[9.228, 5.328, 0.0], [-9.228, 5.328, 0.0], [0.0, 0.0, 43.09]], "sites_fractional": [["Si", 0.9989, 0.5019, 0.6361], ["Si", 0.166, 0.8325, 0.6365], ["Si", 0.9938, 0.9964, 0.6359], ["Si", 0.1615, 0.3299, 0.6352], ["Si", 0.3331, 0.6676, 0.636], ["Si", 0.3306, 0.1681, 0.6358], ["Si", 0.4964, 0.4979, 0.6357], ["Si", 0.6643, 0.8311, 0.6365], ["Si", 0.4985, 0.9994, 0.6354], ["Si", 0.6617, 0.3302, 0.6362], ["Si", 0.8325, 0.6652, 0.6373], ["Si", 0.8299, 0.1665, 0.6367], ["C", 0.1661, 0.6668, 0.6216], ["C", 0.3315, 0.0004, 0.6221], ["C", 0.1621, 0.1631, 0.6214], ["C", 0.3311, 0.4993, 0.6218], ["C", 0.4994, 0.8335, 0.6215], ["C", 0.4979, 0.3335, 0.6211], ["C", 0.6649, 0.6646, 0.6221], ["C", 0.8292, 0.9988, 0.6216], ["C", 0.6633, 0.1657, 0.6215], ["C", 0.8304, 0.4981, 0.6223], ["C", 0.9989, 0.8316, 0.6221], ["C", 0.9976, 0.3345, 0.6212], ["Si", 0.1665, 0.6665, 0.5777], ["Si", 0.3327, 0.0, 0.5778], ["Si", 0.1655, 0.1656, 0.5776], ["Si", 0.3329, 0.4999, 0.5777], ["Si", 0.5003, 0.8336, 0.5776], ["Si", 0.4998, 0.3335, 0.5775], ["Si", 0.6666, 0.6661, 0.5779], ["Si", 0.8323, 0.9998, 0.5778], ["Si", 0.6661, 0.1664, 0.5777], ["Si", 0.8326, 0.4996, 0.578], ["Si", 0.9998, 0.8328, 0.578], ["Si", 0.9995, 0.3336, 0.5776], ["C", 0.1667, 0.5, 0.5631], ["C", 0.3333, 0.8333, 0.5631], ["C", 0.1667, 1.0, 0.5631], ["C", 0.3333, 0.3333, 0.5631], ["C", 0.5, 0.6667, 0.5631], ["C", 0.5, 0.1667, 0.5631], ["C", 0.6667, 0.5, 0.5631], ["C", 0.8333, 0.8333, 0.5631], ["C", 0.6667, 1.0, 0.5631], ["C", 0.8333, 0.3333, 0.5631], ["C", 0.0, 0.6667, 0.5631], ["C", 0.0, 0.1667, 0.5631], ["Si", 0.1667, 0.5, 0.5191], ["Si", 0.3333, 0.8333, 0.5191], ["Si", 0.1667, 1.0, 0.5191], ["Si", 0.3333, 0.3333, 0.5191], ["Si", 0.5, 0.6667, 0.5191], ["Si", 0.5, 0.1667, 0.5191], ["Si", 0.6667, 0.5, 0.5191], ["Si", 0.8333, 0.8333, 0.5191], ["Si", 0.6667, 1.0, 0.5191], ["Si", 0.8333, 0.3333, 0.5191], ["Si", 0.0, 0.6667, 0.5191], ["Si", 0.0, 0.1667, 0.5191], ["C", 0.1667, 0.6667, 0.5045], ["C", 0.3333, 0.0, 0.5045], ["C", 0.1667, 0.1667, 0.5045], ["C", 0.3333, 0.5, 0.5045], ["C", 0.5, 0.8333, 0.5045], ["C", 0.5, 0.3333, 0.5045], ["C", 0.6667, 0.6667, 0.5045], ["C", 0.8333, 0.0, 0.5045], ["C", 0.6667, 0.1667, 0.5045], ["C", 0.8333, 0.5, 0.5045], ["C", 0.0, 0.8333, 0.5045], ["C", 0.0, 0.3333, 0.5045], ["Si", 0.1667, 0.6667, 0.4607], ["Si", 0.3333, 0.0, 0.4607], ["Si", 0.1667, 0.1667, 0.4607], ["Si", 0.3333, 0.5, 0.4607], ["Si", 0.5, 0.8333, 0.4607], ["Si", 0.5, 0.3333, 0.4607], ["Si", 0.6667, 0.6667, 0.4607], ["Si", 0.8333, 0.0, 0.4607], ["Si", 0.6667, 0.1667, 0.4607], ["Si", 0.8333, 0.5, 0.4607], ["Si", 0.0, 0.8333, 0.4607], ["Si", 0.0, 0.3333, 0.4607], ["C", 1.0, 0.5, 0.4462], ["C", 0.1667, 0.8333, 0.4462], ["C", 0.0, 0.0, 0.4462], ["C", 0.1667, 0.3333, 0.4462], ["C", 0.3333, 0.6667, 0.4462], ["C", 0.3333, 0.1667, 0.4462], ["C", 0.5, 0.5, 0.4462], ["C", 0.6667, 0.8333, 0.4462], ["C", 0.5, 1.0, 0.4462], ["C", 0.6667, 0.3333, 0.4462], ["C", 0.8333, 0.6667, 0.4462], ["C", 0.8333, 0.1667, 0.4462], ["Si", 1.0, 0.5, 0.4022], ["Si", 0.1667, 0.8333, 0.4022], ["Si", 0.0, 0.0, 0.4022], ["Si", 0.1667, 0.3333, 0.4022], ["Si", 0.3333, 0.6667, 0.4022], ["Si", 0.3333, 0.1667, 0.4022], ["Si", 0.5, 0.5, 0.4022], ["Si", 0.6667, 0.8333, 0.4022], ["Si", 0.5, 1.0, 0.4022], ["Si", 0.6667, 0.3333, 0.4022], ["Si", 0.8333, 0.6667, 0.4022], ["Si", 0.8333, 0.1667, 0.4022], ["C", 0.1667, 0.6667, 0.3876], ["C", 0.3333, 0.0, 0.3876], ["C", 0.1667, 0.1667, 0.3876], ["C", 0.3333, 0.5, 0.3876], ["C", 0.5, 0.8333, 0.3876], ["C", 0.5, 0.3333, 0.3876], ["C", 0.6667, 0.6667, 0.3876], ["C", 0.8333, 0.0, 0.3876], ["C", 0.6667, 0.1667, 0.3876], ["C", 0.8333, 0.5, 0.3876], ["C", 0.0, 0.8333, 0.3876], ["C", 0.0, 0.3333, 0.3876], ["H", 0.1667, 0.6667, 0.3628], ["H", 0.3333, 0.0, 0.3628], ["H", 0.1667, 0.1667, 0.3628], ["H", 0.3333, 0.5, 0.3628], ["H", 0.5, 0.8333, 0.3628], ["H", 0.5, 0.3333, 0.3628], ["H", 0.6667, 0.6667, 0.3628], ["H", 0.8333, 0.0, 0.3628], ["H", 0.6667, 0.1667, 0.3628], ["H", 0.8333, 0.5, 0.3628], ["H", 0.0, 0.8333, 0.3628], ["H", 0.0, 0.3333, 0.3628], ["Si", 0.0025, 0.4996, 0.9997], ["Si", 0.1664, 0.8323, 0.001], ["Si", 0.0002, 0.9975, 0.9997], ["Si", 0.1711, 0.337, 0.9998], ["Si", 0.3342, 0.6681, 0.002], ["Si", 0.3372, 0.1658, 0.9991], ["Si", 0.5025, 0.5003, 0.0004], ["Si", 0.6698, 0.8338, 0.0002], ["Si", 0.5, 0.9997, 0.9991], ["Si", 0.6674, 0.3336, 0.999], ["Si", 0.8316, 0.6662, 0.9995], ["Si", 0.8393, 0.1686, 0.9987], ["C", 0.1665, 0.6658, 0.0152], ["C", 0.3347, 0.9998, 0.0147], ["C", 0.1689, 0.167, 0.0125], ["C", 0.3361, 0.5013, 0.0148], ["C", 0.5028, 0.8353, 0.0142], ["C", 0.5017, 0.3332, 0.0144], ["C", 0.6668, 0.6668, 0.0152], ["C", 0.8357, 0.0013, 0.0144], ["C", 0.6689, 0.1669, 0.0128], ["C", 0.8346, 0.4995, 0.0134], ["C", 0.9999, 0.8323, 0.0147], ["C", 0.0034, 0.3341, 0.0147], ["Si", 0.1661, 0.6661, 0.0587], ["Si", 0.3337, 0.0001, 0.0583], ["Si", 0.1669, 0.1665, 0.0577], ["Si", 0.3337, 0.5, 0.0586], ["Si", 0.5008, 0.8341, 0.0583], ["Si", 0.5004, 0.3331, 0.0582], ["Si", 0.6666, 0.6667, 0.0585], ["Si", 0.8337, 0.0004, 0.0582], ["Si", 0.667, 0.1666, 0.0576], ["Si", 0.8334, 0.4998, 0.0579], ["Si", 0.9996, 0.8329, 0.0583], ["Si", 0.0004, 0.3332, 0.0583], ["C", 0.1667, 0.5, 0.0729], ["C", 0.3333, 0.8333, 0.0729], ["C", 0.1667, 1.0, 0.0729], ["C", 0.3333, 0.3333, 0.0729], ["C", 0.5, 0.6667, 0.0729], ["C", 0.5, 0.1667, 0.0729], ["C", 0.6667, 0.5, 0.0729], ["C", 0.8333, 0.8333, 0.0729], ["C", 0.6667, 1.0, 0.0729], ["C", 0.8333, 0.3333, 0.0729], ["C", 0.0, 0.6667, 0.0729], ["C", 0.0, 0.1667, 0.0729], ["Si", 0.1667, 0.5, 0.1169], ["Si", 0.3333, 0.8333, 0.1169], ["Si", 0.1667, 1.0, 0.1169], ["Si", 0.3333, 0.3333, 0.1169], ["Si", 0.5, 0.6667, 0.1169], ["Si", 0.5, 0.1667, 0.1169], ["Si", 0.6667, 0.5, 0.1169], ["Si", 0.8333, 0.8333, 0.1169], ["Si", 0.6667, 1.0, 0.1169], ["Si", 0.8333, 0.3333, 0.1169], ["Si", 0.0, 0.6667, 0.1169], ["Si", 0.0, 0.1667, 0.1169], ["C", 0.1667, 0.6667, 0.1315], ["C", 0.3333, 0.0, 0.1315], ["C", 0.1667, 0.1667, 0.1315], ["C", 0.3333, 0.5, 0.1315], ["C", 0.5, 0.8333, 0.1315], ["C", 0.5, 0.3333, 0.1315], ["C", 0.6667, 0.6667, 0.1315], ["C", 0.8333, 0.0, 0.1315], ["C", 0.6667, 0.1667, 0.1315], ["C", 0.8333, 0.5, 0.1315], ["C", 0.0, 0.8333, 0.1315], ["C", 0.0, 0.3333, 0.1315], ["Si", 0.1667, 0.6667, 0.1753], ["Si", 0.3333, 0.0, 0.1753], ["Si", 0.1667, 0.1667, 0.1753], ["Si", 0.3333, 0.5, 0.1753], ["Si", 0.5, 0.8333, 0.1753], ["Si", 0.5, 0.3333, 0.1753], ["Si", 0.6667, 0.6667, 0.1753], ["Si", 0.8333, 0.0, 0.1753], ["Si", 0.6667, 0.1667, 0.1753], ["Si", 0.8333, 0.5, 0.1753], ["Si", 0.0, 0.8333, 0.1753], ["Si", 0.0, 0.3333, 0.1753], ["C", 1.0, 0.5, 0.1898], ["C", 0.1667, 0.8333, 0.1898], ["C", 0.0, 0.0, 0.1898], ["C", 0.1667, 0.3333, 0.1898], ["C", 0.3333, 0.6667, 0.1898], ["C", 0.3333, 0.1667, 0.1898], ["C", 0.5, 0.5, 0.1898], ["C", 0.6667, 0.8333, 0.1898], ["C", 0.5, 1.0, 0.1898], ["C", 0.6667, 0.3333, 0.1898], ["C", 0.8333, 0.6667, 0.1898], ["C", 0.8333, 0.1667, 0.1898], ["Si", 1.0, 0.5, 0.2337], ["Si", 0.1667, 0.8333, 0.2337], ["Si", 0.0, 0.0, 0.2337], ["Si", 0.1667, 0.3333, 0.2337], ["Si", 0.3333, 0.6667, 0.2337], ["Si", 0.3333, 0.1667, 0.2337], ["Si", 0.5, 0.5, 0.2337], ["Si", 0.6667, 0.8333, 0.2337], ["Si", 0.5, 1.0, 0.2337], ["Si", 0.6667, 0.3333, 0.2337], ["Si", 0.8333, 0.6667, 0.2337], ["Si", 0.8333, 0.1667, 0.2337], ["C", 0.1667, 0.6667, 0.2484], ["C", 0.3333, 0.0, 0.2484], ["C", 0.1667, 0.1667, 0.2484], ["C", 0.3333, 0.5, 0.2484], ["C", 0.5, 0.8333, 0.2484], ["C", 0.5, 0.3333, 0.2484], ["C", 0.6667, 0.6667, 0.2484], ["C", 0.8333, 0.0, 0.2484], ["C", 0.6667, 0.1667, 0.2484], ["C", 0.8333, 0.5, 0.2484], ["C", 0.0, 0.8333, 0.2484], ["C", 0.0, 0.3333, 0.2484], ["H", 0.1667, 0.6667, 0.2732], ["H", 0.3333, 0.0, 0.2732], ["H", 0.1667, 0.1667, 0.2732], ["H", 0.3333, 0.5, 0.2732], ["H", 0.5, 0.8333, 0.2732], ["H", 0.5, 0.3333, 0.2732], ["H", 0.6667, 0.6667, 0.2732], ["H", 0.8333, 0.0, 0.2732], ["H", 0.6667, 0.1667, 0.2732], ["H", 0.8333, 0.5, 0.2732], ["H", 0.0, 0.8333, 0.2732], ["H", 0.0, 0.3333, 0.2732], ["Ti", 0.6778, 0.7948, 0.7641], ["O", 0.831, 0.2894, 0.7862], ["N", 0.4017, 0.6258, 0.8483], ["Zr", 0.2829, 0.6595, 0.7625], ["O", 0.5349, 0.2165, 0.7869], ["Ti", 0.9854, 0.3284, 0.6924], ["O", 0.1403, 0.7037, 0.9018], ["O", 0.0086, 0.4901, 0.9615], ["N", 0.9213, 0.2433, 0.9], ["Ti", 0.2884, 0.3047, 0.698], ["O", 0.3178, 0.8214, 0.8534], ["O", 0.1693, 0.3114, 0.8442], ["O", 0.9928, 0.2894, 0.7346], ["O", 0.3553, 0.1654, 0.9613], ["O", 0.0037, 0.6179, 0.7962], ["N", 0.8131, 0.6632, 0.96], ["O", 0.9791, 0.8251, 0.7262], ["O", 0.3359, 0.0507, 0.8377], ["O", 0.1657, 0.9699, 0.7834], ["O", 0.4804, 0.6902, 0.7867], ["O", 0.8435, 0.4674, 0.904], ["Ti", 0.9838, 0.6578, 0.7081], ["O", 0.661, 0.8135, 0.6748], ["O", 0.3353, 0.6744, 0.9637], ["Ti", 0.0057, 0.1862, 0.8647], ["N", 0.864, 0.1837, 0.9586], ["O", 0.7381, 0.7255, 0.8435], ["N", 0.8322, 0.1822, 0.6758], ["O", 0.3748, 0.0094, 0.9051], ["O", 0.4476, 0.7826, 0.7281], ["Ti", 0.749, 0.1036, 0.8233], ["Ti", 0.9718, 0.6377, 0.8766], ["Ti", 0.8487, 0.6396, 0.8131], ["N", 0.3103, 0.8072, 0.7951], ["Ti", 0.565, 0.6031, 0.8615], ["O", 0.4999, 0.4993, 0.9622], ["Ti", 0.3258, 0.8472, 0.7026], ["N", 0.7095, 0.4859, 0.7891], ["O", 0.2007, 0.4683, 0.9066], ["Ti", 0.4625, 0.0333, 0.8646], ["N", 0.8389, 0.5062, 0.7293], ["Ti", 0.2085, 0.8741, 0.8213], ["N", 0.4978, 0.4318, 0.8402], ["Ti", 0.0222, 0.3519, 0.9387], ["O", 0.3484, 0.6827, 0.6741], ["O", 0.6453, 0.1414, 0.9037], ["Ti", 0.4448, 0.7908, 0.8221], ["O", 0.644, 0.3235, 0.6745], ["Ti", 0.4714, 0.6494, 0.7049], ["N", 0.3828, 0.0138, 0.7259], ["Ti", 0.8763, 0.8904, 0.8713], ["O", 0.4914, 0.9976, 0.9603], ["Ti", 0.1487, 0.2874, 0.7589], ["O", 0.9007, 0.2863, 0.8415], ["N", 0.1647, 0.4623, 0.7872], ["O", 0.4075, 0.736, 0.9082], ["N", 0.2037, 0.1805, 0.7317], ["Ti", 0.8321, 0.8437, 0.7], ["Ti", 0.006, 0.4594, 0.8124], ["Zr", 0.3472, 0.141, 0.7615], ["Ti", 0.7119, 0.3471, 0.7635], ["O", 0.683, 0.8372, 0.962], ["O", 0.3342, 0.187, 0.6736], ["Ti", 0.4926, 0.1752, 0.9339], ["Ti", 0.9886, 0.9402, 0.7619], ["O", 0.4865, 0.4924, 0.6754], ["O", 0.1715, 0.8279, 0.9635], ["O", 0.1823, 0.3598, 0.9611], ["O", 0.87, 0.7288, 0.8995], ["N", 0.8007, 0.493, 0.8456], ["Zr", 0.6652, 0.4996, 0.7062], ["O", 0.0025, 0.5068, 0.6749], ["N", 0.8209, 0.953, 0.736], ["O", 0.5613, 0.5806, 0.905], ["O", 0.1728, 0.8239, 0.6749], ["N", 0.6414, 0.6687, 0.727], ["O", 0.9678, 0.9754, 0.6736], ["O", 0.6968, 0.9903, 0.7847], ["Zr", 0.3848, 0.558, 0.9323], ["N", 0.8514, 0.0298, 0.8426], ["Zr", 0.6961, 0.5094, 0.9274], ["O", 0.3279, 0.4862, 0.7255], ["Ti", 0.2409, 0.6223, 0.8764], ["O", 0.6568, 0.3319, 0.9602], ["N", 0.7849, 0.9233, 0.9048], ["Ti", 0.5542, 0.1519, 0.7058], ["O", 0.0528, 0.0517, 0.8782], ["O", 0.3125, 0.3014, 0.7831], ["N", 0.1512, 0.3215, 0.675], ["O", 0.9986, 0.1274, 0.7773], ["Ti", 0.8384, 0.837, 0.9397], ["Ti", 0.7688, 0.0825, 0.9212], ["O", 0.5345, 0.3023, 0.73], ["Zr", 0.322, 0.436, 0.8176], ["N", 0.8334, 0.6617, 0.6779], ["Ti", 0.6134, 0.3574, 0.8249], ["O", 0.1702, 0.6974, 0.7273], ["O", 0.0249, 0.7862, 0.8438], ["N", 0.63, 0.2047, 0.8473], ["O", 0.5764, 0.9542, 0.8432], ["N", 0.075, 0.5487, 0.8528], ["O", 0.492, 0.9975, 0.6743], ["Ti", 0.791, 0.3115, 0.8753], ["O", 0.691, 0.1686, 0.7339], ["Ti", 0.8233, 0.1179, 0.7536], ["Zr", 0.3084, 0.8293, 0.9328], ["O", 0.9866, 0.9787, 0.9615], ["O", 0.5287, 0.315, 0.9083], ["N", 0.8352, 0.7974, 0.7833]]}, "definitions": "The barrier for holes is the channel's valence edge less the insulator's, and that for electrons is the insulator's conduction edge less the channel's. By our own rule, the glass's valence edge passes over one filled level for every 20 anions, which in oxides usually puts it 0.2 to 0.7 eV under the highest, and with nitrogen can put it further. Its conduction edge passes over up to as many empty levels that are spread over fewer than ten atoms.", "run_times": ["r²SCAN and HSE06 on the channel's crystal (8 atoms): 8 s on 16 vCPUs (Intel Xeon).", "melt, quench and vibrations of the glass with PET-MAD, 6 runs (107 atoms): 1,417 to 2,162 s each on 4 vCPUs (AMD EPYC).", "r²SCAN relaxation of the glass in the DFT code, 6 runs (107 atoms): 285 to 845 s each on 16 vCPUs (Intel Xeon).", "levels of the glass in the DFT code, once with HSE06 and twice with dielectric-dependent PBE0, 6 runs (107 atoms): 449 to 634 s each on 16 vCPUs (Intel Xeon).", "melt and quench of the insulator on the channel with PET-MAD, 10 runs (277 atoms): 744 to 2,026 s each on 16 vCPUs (AMD EPYC).", "r²SCAN relaxation of the stack in the DFT code, 10 runs (373 atoms): 238 to 702 s each on 16 vCPUs (Intel Xeon)."]}